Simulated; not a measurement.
{"property": "binding energies and charge levels of a defect pair", "host": "wurtzite ZnO", "formula": "ZnO", "space_group": "P6_3mc", "defect": "Cu on a site of Zn next to Si on a site of Zn", "symbol": "Cu_Zn–Si_Zn", "method": "The defects' values and the gaps are calculated by DFT, and not measured. The main ones are the hybrid HSE06's, with PBE0's and r²SCAN's beside them where those were obtained. The program is the DFT code, a plane-wave PAW code, at 420 eV, with one mean-value k-point in each supercell. In every functional the cell is held at r²SCAN's lattice, and the host's sites and the distances between them are r²SCAN's. At each charge r²SCAN relaxed many starts in the small cell (sites, bonds made or broken, spins and random moves), and the best of those in the main cell. HSE06 then relaxed the best few at the charges that might be stable, with further starts where a carrier might settle on one atom. PBE0, whose gap is wider, relaxed HSE06's lowest states again. Charged cells have Kumagai and Oba's correction (Phys. Rev. B 89, 195205), by our own code, with the static permittivity. Band edges are the perfect crystal's in the same functional, a hybrid's from a coarse mesh plus r²SCAN's change to a fine one, and they aren't shifted to the measured gap. As a check of the size, r²SCAN's lowest structures were relaxed again in the large cell. There is no spin–orbit coupling, dispersion term or vibrational energy. Each run's spin is collinear and fixed. Open shells with no net spin were tried only on dangling bonds in a covalent crystal, or where some moments had turned over by themselves. Holes on separate anions were mostly tried only with parallel spins, so their net spin is undecided.", "known_error": "Against 60 measured levels of pairs, most of them in Si and none a deep one in an oxide, this method's HSE06 missed by 0.09 eV on average and by at most 0.42, so close levels or spins may be in the wrong order, and 14 of the 60 came out metastable or at or beyond a band's edge. Against 18 measured binding energies HSE06 missed by 0.21 eV on average and by at most 0.74, nearly always binding too strongly. Other functionals' values weren't checked against measurements. Levels in wide-gap oxides and nitrides are probably less sure, since they move with the share of exact exchange. The large cell moved about 95% of r²SCAN's levels and bindings by 0.09 eV or less, though it tends to move a layered host's further. Searching 61 defects again, with three times the random moves, found a lower state in HSE06 for 5 of them, by 0.2 to 0.5 eV, and at 7 of 183 stable charges.", "definitions": "The two parts are nearest neighbours of their kinds of site, and an interstitial lies beside its partner or on an atom beside it. A binding energy is the separate parts' energy less the pair's, so it's positive where they attract. At a fixed charge the parts share it in the cheapest way that their counted states allow, which may leave a hole (h⁺) or an electron (e⁻) to the crystal. At a given Fermi level each has its own stable charge, and electrons come and go at that level. A neutral defect is the lowest of its neutral state and its charged ones with their carriers given to the crystal, at the band's edge or self-trapped. Each charge has the lowest sites, shape and spin that were found for it, so a level may join states on unlike sites. Levels are thermodynamic. Stable charges, structures and unlabelled values are HSE06's. A level at or just beyond an edge is of a localised state, and may lie inside the real gap, above all where HSE06's is too narrow. Another functional's values are for the same charges, from its own valence band, and may lie outside its own gap. They're left out where no such state was obtained in it, or its lowest isn't counted. A state isn't counted if a carrier has over 30% of its weight spread on the far half of the atoms, so shallow, hydrogen-like levels are missing, and such a donor or acceptor shows as charged across the gap. Nor is one in which the host breaks down at an extreme charge, by joining its anions with more holes than the parts bring or by further atoms leaving their sites, though most that have a milder charge's shape do count, as do most pairs with v_O at +2. Such states weren't searched in full. A state's energy is its cell's less the perfect cell's, with its electrons exchanged at the valence band's top and no reservoir for its atoms. Its nearest atoms are in Å from its middle. An atom's moment is the spin in its share of the cell, which can be a neighbour's dangling bond's. A small v is a vacancy.", "notes_with_values_in_HSE06_unless_they_name_another_method": [], "band_gap_eV": {"HSE06": 2.53, "PBE0": 3.21, "r2SCAN": 1.24}, "binding_energies": {"at_fixed_charge": [{"reaction": "Cu_Zn(0) + Si_Zn(+2) → Cu_Zn–Si_Zn(+2)", "binding_eV": {"HSE06": 0.22, "PBE0": 0.22, "r2SCAN": 0.29, "r2SCAN_in_the_large_cell": 0.3}}, {"reaction": "Cu_Zn(0) + Si_Zn(+2) + e⁻ → Cu_Zn–Si_Zn(+1)", "binding_eV": {"HSE06": 0.97}}], "by_fermi_level_in_HSE06": [{"fermi_level": "the valence band's top", "reaction": "Cu_Zn(+1) + Si_Zn(+2) + e⁻ → Cu_Zn–Si_Zn(+2)", "binding_eV": {"HSE06": 0.03}}, {"fermi_level": "mid-gap", "reaction": "Cu_Zn(0) + Si_Zn(+2) → Cu_Zn–Si_Zn(+2)", "binding_eV": {"HSE06": 0.22}}, {"fermi_level": "the conduction band's bottom", "reaction": "Cu_Zn(0) + Si_Zn(+2) + e⁻ → Cu_Zn–Si_Zn(+1)", "binding_eV": {"HSE06": 0.97}}], "between_neutral_defects_in_HSE06": {"binding_eV": {"HSE06": 0.97}, "with_their_carriers_in_the_crystal": ["Cu_Zn–Si_Zn(+1)", "Si_Zn(+2)"]}, "further_apart_in_r2SCAN": {"charge": 1, "about": "Some pairings beyond nearest neighbours, on the nearest pair's kinds of site, each relaxed once at its spin, with no search. A negative energy means that it's bound more strongly.", "pairings": [{"sites_apart_Å": 4.56, "energy_above_the_nearest_pair_eV": {"r2SCAN": 0.42}}, {"sites_apart_Å": 4.56, "energy_above_the_nearest_pair_eV": {"r2SCAN": 0.43}}, {"sites_apart_Å": 4.56, "energy_above_the_nearest_pair_eV": {"r2SCAN": 0.45}}, {"sites_apart_Å": 4.56, "energy_above_the_nearest_pair_eV": {"r2SCAN": 0.47}}]}}, "stable_charges_in_HSE06": [2, 1], "charge_transition_levels": [{"transition": "(+2/+1)", "above_valence_band_eV": {"HSE06": 1.79, "PBE0": 2.16, "r2SCAN": 0.78, "r2SCAN_in_the_large_cell": 0.78}, "below_conduction_band_in_HSE06_eV": 0.75}], "parts_alone": {"Cu_Zn": {"stable_charges_in_HSE06": [1, 0], "charge_transition_levels": [{"transition": "(+1/0)", "above_valence_band_eV": {"HSE06": 0.2, "PBE0": 0.55, "r2SCAN": 0.05, "r2SCAN_in_the_large_cell": 0.06}, "below_conduction_band_in_HSE06_eV": 2.33}], "levels_at_or_just_beyond_an_edge_in_HSE06": [{"transition": "(0/-1)", "above_valence_band_eV": {"HSE06": 2.79, "PBE0": 3.16, "r2SCAN": 1.64, "r2SCAN_in_the_large_cell": 1.6}, "below_conduction_band_in_HSE06_eV": -0.26, "below_conduction_band_in_PBE0_eV": 0.05}]}, "Si_Zn": {"stable_charges_in_HSE06": [2], "charge_transition_levels": []}}, "states": [{"method": "HSE06", "charge": 3, "stable_for_fermi_levels_eV": null, "net_spin_μB": 0, "structure": "One Cu lies 0.45 Å from a 4-fold site of Zn, with 3 O at 1.79 to 1.83 Å. One Si lies on a 4-fold site of Zn, with 4 O at 1.63 to 1.67 Å. Those two atoms are 3.64 Å apart.", "energy_eV": {"HSE06": -626.165}, "of_which_Kumagai_Oba_correction_eV": 1.569}, {"method": "HSE06", "charge": 2, "stable_for_fermi_levels_eV": [0.0, 1.79], "net_spin_μB": 1, "structure": "One Si lies on a 4-fold site of Zn, with 4 O at 1.64 to 1.67 Å. One Cu lies 0.33 Å from a 4-fold site of Zn, with 3 O at 1.88 to 1.89 Å. Those two atoms are 3.54 Å apart. Its largest moments, in μB, are 0.76 on Cu and 0.10 on O.", "energy_eV": {"HSE06": -627.485}, "of_which_Kumagai_Oba_correction_eV": 0.72, "nearest_atoms": ["Si 1.77 -0.05 -0.07", "Cu -1.77 0.05 0.07", "O 0.46 -0.87 -0.62", "O 1.75 1.53 -0.60", "O 3.15 -0.81 -0.60", "O 1.77 -0.03 1.59", "O -3.12 -0.96 -0.76", "O -1.51 1.77 -0.67", "O -1.44 0.02 1.94"]}, {"method": "HSE06", "charge": 1, "stable_for_fermi_levels_eV": [1.79, 2.53], "net_spin_μB": 0, "structure": "One Si lies on a 4-fold site of Zn, with 4 O at 1.62 to 1.67 Å. One Cu lies 0.52 Å from a 4-fold site of Zn, with 3 O at 1.91 to 2.18 Å and 1 Zn at 2.76 Å. Those two atoms are 3.73 Å apart.", "energy_eV": {"HSE06": -625.7}, "of_which_Kumagai_Oba_correction_eV": 0.175, "nearest_atoms": ["Si 1.86 0.02 -0.14", "Cu -1.86 -0.02 0.14", "O 0.60 -0.83 -0.72", "O 1.84 1.60 -0.67", "O 3.26 -0.72 -0.65", "O 1.84 0.04 1.52", "O -3.18 -0.96 -0.87", "O -1.38 0.09 2.01", "O -1.44 1.91 -0.76", "Zn -3.04 -0.88 2.48"], "next_state_found": {"method": "HSE06", "higher_by_eV": {"HSE06": 0.04}, "net_spin_μB": 0, "structure": "One Cu lies 0.55 Å from a 4-fold site of Zn, with 3 O at 1.90 to 2.28 Å. One Si lies on a 4-fold site of Zn, with 4 O at 1.62 to 1.67 Å. Those two atoms are 3.79 Å apart."}}], "search": {"charges_tried": [-1, 0, 1, 2, 3, 4], "r2SCAN_relaxations_in_the_small_cell": 326, "r2SCAN_relaxations_in_the_main_cell": 24, "HSE06_relaxations": 10}, "host_crystal": {"lattice": "relaxed in r²SCAN", "primitive_cell_Å": ["3.2351 0.0000 0.0000", "-1.6176 2.8017 0.0000", "0.0000 0.0000 5.2112"], "atoms_Å": ["Zn 0.0000 1.8678 5.2096", "Zn 1.6176 0.9339 2.6040", "O 0.0000 1.8678 1.9767", "O 1.6176 0.9339 4.5823"], "static_permittivity_in_r2SCAN_xx_yy_zz": [8.8, 8.8, 9.7], "supercells": {"small": {"atoms": 72, "nearest_image_Å": 10}, "main": {"atoms": 140, "nearest_image_Å": 12.4, "matrix": [[2, 4, -1], [1, -3, -1], [-4, -3, -1]], "k_point": [0.23, -0.23, 0.25]}, "large": {"atoms": 280, "nearest_image_Å": 16}}}, "run_times": ["search of many r²SCAN relaxations, four at a time, in the small cell, 9 runs (72 atoms): 704 to 1,571 s each on 16 vCPUs (AMD EPYC).", "r²SCAN relaxation, in the main cell, 29 runs: 40 to 444 s each on 8 vCPUs (AMD EPYC).", "HSE06 band edges, in the primitive cell (4 atoms): 8 s on 32 vCPUs (AMD EPYC).", "r²SCAN band edges, in the primitive cell, 2 runs (4 atoms): 5 to 10 s each on 32 vCPUs (AMD EPYC).", "HSE06 relaxation, in the main cell, 11 runs: 5 to 21 s each on one H100.", "r²SCAN relaxation, in the large cell: 57 s on 32 vCPUs (AMD EPYC).", "r²SCAN relaxation, in the large cell, 2 runs: 6 to 10 s each on one H100.", "PBE0 relaxation, in the main cell, 3 runs: 5 to 12 s each on one H100.", "PBE0 band edges, in the primitive cell (4 atoms): 7 s on 32 vCPUs (AMD EPYC)."]}